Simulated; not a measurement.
{"formula": "Mn2Pd8Pt", "space_group": "C2/m", "property": "relaxed structure and formation energy", "method": {"name": "r²SCAN", "program": "dft", "known_error": "On magnetic metals in our tests, it missed measured formation enthalpies by 0.08 eV per atom and volumes by 2% on average. Its competing phases and elements may have used any of our builds. Put on one zero, their energies agreed within 0.13 meV per atom in nine of ten, but about one magnetic run in fifty ended in another state."}, "notes": ["A learned potential took the relaxation's first steps, and DFT finished it. No distortion of lower symmetry was looked for, except any that an order of spins or orbitals brings, so the crystal may be unstable against one.", "The values with spin–orbit coupling rest on a further run, with no atom moved and the spins started along c. All the others leave it out.", "The hull is built from a list of measured and predicted phases of these elements, in the same method. Most of those were relaxed by a learned potential and then loosely by DFT, which in a few left the potential's cell as it was.", "In our tests the cohesive energies of 22 transition metals missed by 0.4 eV per atom on average, and a compound carries its elements' errors in proportion.", "The states at the Fermi level are averaged over about 0.1 eV.", "A label such as Pd1 counts that element's sites, in the structure's order.", "The formation energy is relative to antiferromagnetic δ-Mn (lower in r²SCAN than its usual form), fcc Pd (ferromagnetic in r²SCAN, unlike the real metal; the moments lower that metal by about 10 meV per Pd atom) and fcc Pt.", "Our list of phases has no other structure of this formula, so none was compared.", "r²SCAN can give a metal moments that are too large, or that the real one lacks, and can choose the wrong order."], "structure": {"cell": {"a": 14.02, "b": 3.931, "c": 6.163, "beta": 105.38}, "sites": [["Mn", "4i", 0.275, 0, 0.3552], ["Pd", "4i", 0.0959, 0, 0.4583], ["Pd", "4i", 0.1812, 0, 0.9125], ["Pd", "4i", 0.3584, 0, 0.8053], ["Pd", "4i", 0.4546, 0, 0.2707], ["Pt", "2a", 0, 0, 0]], "relaxed_in": "r²SCAN", "before_relaxation": {"source": "a calculated one from the Alexandria database", "space_group": "C2/m", "cell": {"a": 14.074, "b": 3.973, "c": 6.244, "beta": 106.3}, "sites": [["Mn", "4i", 0.2758, 0, 0.3511], ["Pd", "4i", 0.0968, 0, 0.4579], ["Pd", "4i", 0.1806, 0, 0.9122], ["Pd", "4i", 0.3568, 0, 0.8019], ["Pd", "4i", 0.4546, 0, 0.2707], ["Pt", "2a", 0, 0, 0]]}}, "values": {"formation_energy_eV_per_atom": -0.264, "energy_above_hull_meV_per_atom": 35, "cohesive_energy_eV_per_atom": 4.35, "band_gap_eV": 0.0, "states_at_fermi_level_per_eV_per_atom": 0.94, "unenhanced_sommerfeld_coefficient_mJ_per_K2_per_mol_of_atoms": 2.21, "density_g_per_cm3": 11.72, "volume_Å3_per_atom": 14.89, "magnetic_order": "antiferromagnetic", "kind_of_order_is_decided_in_this_method": true, "net_moment_μB_per_formula_unit": 0.0, "formation_energy_with_spin_orbit_eV_per_atom": -0.263, "band_gap_with_spin_orbit_eV": 0.0, "states_at_fermi_level_with_spin_orbit_per_eV_per_atom": 0.9, "dimensions_of_bonding": 3, "is_polar": false, "nearest_neighbours_Å": {"Mn–Pd": 2.7, "Pd–Pt": 2.73}, "neighbours": {"Mn": "10 Pd at 2.70 to 2.75 Å and 2 Mn at 2.86 Å [cuboctahedron]", "Pd1": "3 Mn (2 at 2.71 and 1 at 2.75 Å), 8 Pd at 2.73 to 2.87 Å and 1 Pt at 2.79 Å [cuboctahedron]", "Pd2": "3 Mn (1 at 2.70 and 2 at 2.74 Å), 1 Pt at 2.73 Å and 8 Pd at 2.74 to 2.78 Å [cuboctahedron]", "Pd3": "3 Mn at 2.71 Å, 7 Pd at 2.73 to 2.83 Å and 2 Pt at 2.83 Å [cuboctahedron]", "Pd4": "1 Mn at 2.70 Å, 2 Pt at 2.76 Å and 9 Pd at 2.76 to 2.83 Å [cuboctahedron]", "Pt": "12 Pd at 2.73 to 2.83 Å [cuboctahedron]"}, "shortest_distances_of_other_pairs_Å": {"Mn–Pt": 3.9, "Pt–Pt": 3.93}, "lowest_mixture_of_other_formulas": [{"formula": "MnPd5", "space_group": "Cmmm", "share_of_atoms": 0.818, "formation_energy_eV_per_atom": -0.261, "structure_is_by_analogy": true}, {"formula": "MnPdPt2", "space_group": "P4/mmm", "share_of_atoms": 0.182, "formation_energy_eV_per_atom": -0.466, "structure_is_from": "Alexandria"}], "energy_above_that_mixture_meV_per_atom": 35}, "run_times": {"relaxation_and_ground_state": ["The learned potential PET-OMat, first guess at the structure, which DFT may not use (11 atoms): 9 s on 4 vCPUs (Intel Xeon).", "r²SCAN single point (11 atoms, 72 k-points, spin-polarised): 51 s on 4 vCPUs (Intel Xeon).", "r²SCAN single point, 18 runs (spin-polarised): from 10 s (11 atoms, 336 k-points, light settings) to 88 s (22 atoms, 144 k-points, light settings) on 16 vCPUs, summing to 9.4 min.", "r²SCAN relaxation, 2 runs (11 atoms, 240 k-points, spin-polarised): 48 s (5 steps) and 50 s (4 steps) on 16 vCPUs (Intel Xeon).", "r²SCAN single point with band energies (11 atoms, 600 k-points, bands at 372 k-points, spin-polarised): 2.7 min on 16 vCPUs (Intel Xeon).", "r²SCAN single point with density of states (11 atoms, 135 k-points, 1,080-point k-mesh for the density of states, spin-polarised): 68 s on 16 vCPUs (Intel Xeon).", "r²SCAN+SOC single point with density of states (11 atoms, 135 k-points, 1,080-point k-mesh for the density of states): 1.7 min on 16 vCPUs (AMD EPYC).", "Together these used 4.5 vCPU-hours."]}}